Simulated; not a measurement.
{"formula": "LiIn2CrCl6", "space_group": "Fm-3m", "property": "Bader charges", "method": {"name": "r²SCAN+U (U = 1 eV on Cr), with Bader's analysis of the density", "program": "our DFT code", "known_error": "In our tests on over 100 crystals, our DFT code's and VASP's mean charges of an element differed by 0.01 e in the median, and by about 0.3 e at most, in perchlorates, where our DFT code's match a calculation with all the electrons."}, "notes": ["A Bader charge is not an oxidation state: in a salt it's usually smaller, and in an alloy it also counts how the atoms share the space.", "Our own script averages the atoms' charges, and gives any maximum of the density on a bond between two like atoms of a non-metal or metalloid to those atoms.", "The remaining notes are on the crystal's structure and ground state.", "In our tests on five chlorides and bromides, the gap in r²SCAN with a U was up to 1.5 eV too narrow.", "r²SCAN+U can choose the wrong magnetic order, or give one to a crystal that really has none."], "values": {"mean_charges_e": {"Li": 0.92, "In": 0.85, "Cr": 1.68, "Cl": -0.72}, "mean_basin_volumes_Å3": {"Li": 3.7, "In": 29.0, "Cr": 9.0, "Cl": 27.6}}, "structure": {"cell": {"a": 9.813}, "sites": [["Li", "4a", 0, 0, 0], ["In", "8c", 0.25, 0.25, 0.25], ["Cr", "4b", 0.5, 0.5, 0.5], ["Cl", "24e", 0.2598, 0, 0]], "relaxed_in": "r²SCAN+U (U = 1 eV on Cr)", "starting_structure": "a calculated one from the Alexandria database"}, "ground_state": {"method": "r²SCAN+U", "program": "our DFT code", "energy_above_hull_meV_per_atom": 38, "magnetic_order": "antiferromagnetic"}, "run_times": {"this_property": ["Our DFT code, r²SCAN+U single point with Bader charges (20 atoms, 108 k-points, spin-polarised): 61 s on 16 vCPUs (Intel Xeon)."]}}